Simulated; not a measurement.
{"formula": "Al9Si2O16(BO3)", "space_group": "Cm", "property": "piezoelectric response", "method": {"name": "r²SCAN, from the Berry phases and stresses of strained cells, the Born charges and the vibrations at Γ, at 0 K", "program": "dft", "known_error": "In our tests of r²SCAN on three crystals like wurtzite, d₃₃ was 2 to 20% from the measured one, and a soft crystal's coefficients, or those whose electrons' and atoms' parts largely cancel, can be much further off."}, "notes": ["The coefficients are the independent ones of one domain, in Voigt's notation, with x along a and y in the plane of a and b. e is for a held strain, and d for a free crystal. Both change sign in the inverted crystal.", "The remaining notes are on the crystal's structure and ground state.", "The gap in r²SCAN is typically 20 to 30% too narrow, by our tests."], "values": {"largest_longitudinal_e_C_per_m2": 0.82, "largest_longitudinal_d_pC_per_N": 4.9, "largest_shear_d_pC_per_N": 5.5, "size_of_hydrostatic_d_pC_per_N": 2.2, "largest_longitudinal_g_mV_m_per_N": 72.0, "largest_thickness_coupling_k2_percent": 4.3, "largest_shear_thickness_coupling_k2_percent": 4.2, "largest_clamped_film_e31f_C_per_m2": 0.71, "largest_harvesting_figure_GPa": 7.6, "e_C_per_m2": {"e11": -0.53, "e12": 0.19, "e13": -0.12, "e15": -0.25, "e24": -0.06, "e26": -0.02, "e31": -0.47, "e32": 0.22, "e33": -0.14, "e35": -0.17}, "d_pC_per_N": {"d11": -3.0, "d12": 1.5, "d13": -0.2, "d15": -3.6, "d24": -0.5, "d26": -0.2, "d31": -2.6, "d32": 1.6, "d33": -0.4, "d35": -2.7}, "elastic_constants_GPa": {"C11": 248, "C12": 120, "C13": 107, "C22": 381, "C23": 138, "C33": 245, "C44": 111, "C55": 82.1, "C66": 81.8, "C15": -13.9, "C25": 1.9, "C35": -9.7, "C46": 5.7}}, "structure": {"cell": {"a": 14.981, "b": 5.745, "c": 7.605, "beta": 92.49}, "sites": [["Al", "2a", 0, 0, 0], ["Al", "2a", 0.0448, 0, 0.6464], ["Al", "2a", 0.1971, 0, 0.9845], ["Al", "2a", 0.309, 0, 0.4632], ["Al", "2a", 0.5414, 0, 0.643], ["Al", "4b", 0.1243, 0.2432, 0.3139], ["Al", "4b", 0.3637, 0.2472, 0.7969], ["Si", "2a", 0.4507, 0, 0.1424], ["Si", "2a", 0.6962, 0, 0.9706], ["B", "2a", 0.7701, 0, 0.5111], ["O", "2a", 0.0599, 0, 0.2047], ["O", "2a", 0.0966, 0, 0.8592], ["O", "2a", 0.197, 0, 0.3887], ["O", "2a", 0.2909, 0, 0.8582], ["O", "2a", 0.3799, 0, 0.2914], ["O", "2a", 0.4264, 0, 0.6912], ["O", "2a", 0.5539, 0, 0.2223], ["O", "2a", 0.6158, 0, 0.8258], ["O", "2a", 0.696, 0, 0.4016], ["O", "2a", 0.7934, 0, 0.8804], ["O", "2a", 0.9412, 0, 0.7556], ["O", "4b", 0.0603, 0.2471, 0.5225], ["O", "4b", 0.1942, 0.269, 0.0966], ["O", "4b", 0.308, 0.2905, 0.5681], ["O", "4b", 0.4374, 0.23, 0.0128]], "relaxed_in": "r²SCAN", "starting_structure": "a calculated one from the Materials Project"}, "ground_state": {"method": "r²SCAN", "program": "dft", "energy_above_hull_meV_per_atom": 12, "magnetic_order": "none"}, "notes_on_the_results": {"notes": ["The longitudinal e is largest in size along (x, y, z) = (0.87, 0.00, 0.50), at −0.82 C/m². Of that, 0.00 comes from the electrons with the atoms held, and −0.82 from the atoms' shifts.", "A plate's most nearly longitudinal thickness vibration has a coupling k² of up to 4.3%, with the plate's normal along (x, y, z) = (0.87, 0.00, 0.49). Along it, the static permittivity with the cell held is 7.2, and the stiffness against stretching is 234 GPa. A shear thickness vibration's k² is up to 4.2%, with the normal along (x, y, z) = (0.63, 0.52, 0.57). Its motion is along (x, y, z) = (0.73, −0.68, 0.13), with an e of 0.49 C/m² in size and a stiffness at zero field of 86.6 GPa. The static permittivity along that normal is 7.1.", "In a film that its substrate holds in the plane, the transverse coefficient e₃₁,f, which is the charge on its faces for a stretch in the plane, is up to 0.71 C/m² in size, with the film's normal along (x, y, z) = (0.85, 0.00, 0.53). With that normal, e₃₁,f is +0.71 C/m² for a stretch along (x, y, z) = (0.00, 1.00, 0.00), against +0.32 for one across that. Of the +0.71, 0.00 comes from the electrons with the atoms held, and +0.71 from the atoms' shifts, to which the vibration at 170 cm⁻¹ (68% O and 26% Al, by kinetic energy) gives +0.37. The harvesting figure e₃₁,f²/ε is up to 7.6 GPa, with the normal along (x, y, z) = (0.86, 0.00, 0.50), where the film's relative permittivity is 7.5.", "In size, the largest longitudinal d is 4.9 pC/N, along (x, y, z) = (0.87, 0.00, 0.50). The largest voltage coefficient g of a plate with electrodes on its faces, which is d over the free crystal's permittivity, both along its normal, is 72.0 mV m/N, along (x, y, z) = (0.88, 0.00, 0.47). The largest shear coefficient of any cut is 5.5 pC/N in size, with the field along (x, y, z) = (0.59, 0.54, 0.59), and the shear in a plane that contains the field. The hydrostatic coefficient, which is the polarisation that an equal pressure on all sides gives, is 2.2 pC/N in size."]}, "run_times": {"this_property": ["r²SCAN DFPT Γ-point phonons, permittivity and Born charges with their ground state (31 atoms, 36 k-points, further k-points of its own for the field's response): 85 s on 16 vCPUs (AMD EPYC).", "r²SCAN single point with Berry-phase polarisation, 9 runs (31 atoms, 100 k-points): 13 to 24 s each on 16 vCPUs (AMD EPYC), summing to 2.6 min.", "Together these used 64 vCPU-minutes."]}}